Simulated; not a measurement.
{"formula": "Sc2TiIr5B2", "space_group": "P4/mbm", "property": "Bader charges", "method": {"name": "r²SCAN, with Bader's analysis of the density", "program": "our DFT code", "known_error": "In our tests on over 100 crystals, our DFT code's and VASP's mean charges of an element differed by 0.01 e in the median, and by about 0.3 e at most, in perchlorates, where our DFT code's match a calculation with all the electrons."}, "notes": ["Sites are numbered by element in the order of the structure's list, and are given only where an element's atoms differ by 0.05 e or more.", "A Bader charge is not an oxidation state: in a salt it's usually smaller, and in an alloy it also counts how the atoms share the space.", "Our own script averages the atoms' charges, and gives any maximum of the density on a bond between two like atoms of a non-metal or metalloid to those atoms.", "Electrons between the atoms, as in an electride, count as an atom's unless the density has a maximum there.", "The values leave out spin–orbit coupling."], "values": {"mean_charges_e": {"Sc": 1.7, "Ti": 1.58, "Ir": -1.01, "B": 0.04}, "charges_of_unlike_sites_e": {"Ir1": -0.75, "Ir2": -1.08}, "mean_basin_volumes_Å3": {"Sc": 9.4, "Ti": 8.7, "Ir": 19.0, "B": 6.8}}, "structure": {"cell": {"a": 9.325, "c": 3.13}, "sites": [["Sc", "4g", 0.1757, 0.6757, 0], ["Ti", "2a", 0, 0, 0], ["Ir", "2c", 0, 0.5, 0.5], ["Ir", "8j", 0.071, 0.2172, 0.5], ["B", "4g", 0.3786, 0.8786, 0]], "relaxed_in": "r²SCAN", "starting_structure": "a calculated one from the Materials Project"}, "ground_state": {"method": "r²SCAN", "program": "our DFT code", "energy_above_hull_meV_per_atom": 0, "magnetic_order": "none"}, "run_times": {"this_property": ["Our DFT code, r²SCAN single point with Bader charges (20 atoms, 324 k-points): 20 s on 16 vCPUs (AMD EPYC)."]}}